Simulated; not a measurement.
{"formula": "C2H4O6P2Sn2", "space_group": "P2_1/c", "property": "electric field gradients and quadrupole couplings", "method": {"name": "r²SCAN+rVV10", "program": "dft", "known_error": "In our tests on 74 crystals, 83 quadrupole couplings of various elements lay typically 10% from the measured ones, and within 25% four times in five, though small ones can be far off."}, "notes": ["The gradients are for atoms at rest. Vzz is the tensor's principal value of largest size. A coupling is the size of eQVzz/h, for the isotope's tabulated quadrupole moment Q (Stone, IAEA, INDC(NDS)-0833, 2021). A site's number counts its element's sites in the structure's order.", "Spin–orbit coupling is left out, which can move the gradients at and beside Sn. In our tests it moved some heavy elements' by next to nothing, and Bi's in Bi₂Se₃ by over half.", "Our tests had no ²H. Where water or a CH₃, NH₃ or NH₄ group turns, a measured coupling is an average, and can be far smaller.", "The remaining notes are on the crystal's structure and ground state.", "The gap in r²SCAN+rVV10 is typically 20 to 30% too narrow, by our tests."], "values": {"sites": {"Sn": {"Vzz_1e21_V_per_m2": -24.9, "asymmetry": 0.2}, "H1": {"Vzz_1e21_V_per_m2": 2.62, "asymmetry": 0.02, "isotope": "2H", "quadrupole_coupling_size_MHz": 0.181, "highest_NQR_line_MHz": 0.137}, "H2": {"Vzz_1e21_V_per_m2": 2.7, "asymmetry": 0.03, "isotope": "2H", "quadrupole_coupling_size_MHz": 0.186, "highest_NQR_line_MHz": 0.141}, "C": {"Vzz_1e21_V_per_m2": 0.9, "asymmetry": 0.4}, "P": {"Vzz_1e21_V_per_m2": -2.61, "asymmetry": 0.23}, "O1": {"Vzz_1e21_V_per_m2": 9.56, "asymmetry": 0.47, "Vzz_axis": "at 12° to its shortest bond (to P)", "isotope": "17O", "quadrupole_coupling_size_MHz": 5.92, "highest_NQR_line_MHz": 1.71}, "O2": {"Vzz_1e21_V_per_m2": 9.02, "asymmetry": 0.25, "Vzz_axis": "towards a neighbouring P", "isotope": "17O", "quadrupole_coupling_size_MHz": 5.58, "highest_NQR_line_MHz": 1.65}, "O3": {"Vzz_1e21_V_per_m2": 8.45, "asymmetry": 0.6, "Vzz_axis": "at 13° to its shortest bond (to P)", "isotope": "17O", "quadrupole_coupling_size_MHz": 5.23, "highest_NQR_line_MHz": 1.48}}}, "structure": {"cell": {"a": 4.614, "b": 13.357, "c": 6.411, "beta": 99.71}, "sites": [["Sn", "4e", 0.1124, 0.1537, 0.0206], ["H", "4e", 0.1988, 0.5126, 0.8564], ["H", "4e", 0.4719, 0.0725, 0.683], ["C", "4e", 0.4104, 0.5415, 0.9372], ["P", "4e", 0.3242, 0.6435, 0.1], ["O", "4e", 0.1157, 0.7114, 0.9512], ["O", "4e", 0.1873, 0.5972, 0.2789], ["O", "4e", 0.3898, 0.2005, 0.3096]], "relaxed_in": "r²SCAN+rVV10", "starting_structure": "a measured one from the Crystallography Open Database"}, "ground_state": {"method": "r²SCAN+rVV10", "program": "dft", "energy_above_hull_meV_per_atom": 9, "magnetic_order": "none"}, "notes_on_the_results": {"notes": ["By Löwdin's projections, O1's p orbital along the axis of Vzz holds 1.52 electrons, and the two across it 1.79 each on average; O2's p orbital along the axis of Vzz holds 1.53 electrons, and the two across it 1.79 each on average; O3's p orbital along the axis of Vzz holds 1.53 electrons, and the two across it 1.77 each on average. These counts move charge from anions to cations, so they compare only between sites with like neighbours, and to about 0.03 electron. In our tests such counts followed large changes of a gradient, but not always those of about 10%."]}, "run_times": {"this_property": ["r²SCAN+rVV10 single point with electric field gradients (32 atoms, 96 k-points): 14 s on 16 vCPUs (AMD EPYC).", "r²SCAN+rVV10 single point (32 atoms, 96 k-points): 22 s on 16 vCPUs (AMD EPYC).", "Together these used 9.6 vCPU-minutes."]}}